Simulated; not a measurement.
{"formula": "Sn2P2Se6", "space_group": "P2_1/c", "property": "spin–orbit splittings at the band edges", "method": {"name": "r²SCAN with spin–orbit coupling", "program": "dft", "known_error": "In our tests on 11 semiconductors with no atom heavier than tellurium, r²SCAN's split-off energies were typically 5% under the measured ones (in Carrier and Wei, arXiv:cond-mat/0403409), while its gaps are usually too narrow, and its spin splittings have had only one test against measurement (Sakano et al., arXiv:1205.3005)."}, "notes": ["The bands, and so the gap, were made self-consistent with spin–orbit coupling, with no atom moved.", "The crystal has an inversion, which with time reversal keeps every level twofold, so no band's spins are split.", "Coordinates of k are in the reciprocal axes of the conventional cell.", "The remaining notes are on the crystal's structure and ground state.", "The gap in r²SCAN+rVV10 is typically 20 to 30% too narrow, by our tests."], "values": {"r²SCAN_gap_without_the_coupling_eV": 1.38, "r²SCAN_gap_with_the_coupling_eV": 1.35, "valence_top_at": "near k = (0, 0.31, 0)", "conduction_bottom_at": "near k = (0.42, 0, −0.75)", "valence_spin_splitting_meV": 0, "valence_spin_splitting_coefficient_α_eV_Å": 0, "conduction_spin_splitting_meV": 0, "conduction_spin_splitting_coefficient_α_eV_Å": 0}, "measured": ["Measured: band gap 1.73 eV (single crystal)."], "structure": {"cell": {"a": 6.852, "b": 7.673, "c": 11.909, "beta": 124.36}, "sites": [["Sn", "4e", 0.2482, 0.128, 0.2891], ["P", "4e", 0.1224, 0.6062, 0.0673], ["Se", "4e", 0.1048, 0.1881, 0.9412], ["Se", "4e", 0.2912, 0.6985, 0.9646], ["Se", "4e", 0.3783, 0.0065, 0.7669]], "relaxed_in": "r²SCAN+rVV10", "starting_structure": "a measured one from the Crystallography Open Database"}, "ground_state": {"method": "r²SCAN+rVV10", "program": "dft", "energy_above_hull_meV_per_atom": 12, "magnetic_order": "none"}, "notes_on_the_results": {"notes": ["Without the coupling, neither edge is a threefold level that lies clear of the other bands, so no split-off energy is given."]}, "run_times": {"this_property": ["r²SCAN single point (20 atoms, 24 k-points): 20 s on 4 vCPUs (AMD EPYC).", "r²SCAN single point (20 atoms, 72 k-points): 13 s on 16 vCPUs (AMD EPYC).", "r²SCAN single point with band energies, 3 runs (20 atoms, 24 k-points): from 14 s (bands at 44 k-points) to 22 s (bands at 71 k-points) on 16 vCPUs (AMD EPYC), summing to 52 s.", "r²SCAN+SOC single point with band energies (20 atoms, 24 k-points, with a search for the band edges over many further k-points): 31 s on 16 vCPUs (AMD EPYC).", "Together these used 27 vCPU-minutes."]}}